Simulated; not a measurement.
{"material": "amorphous SiO₂/largely crystalline HfO₂ with an oxide layer of 75% Al and 25% Ho", "family": "dipole layers between amorphous silica and largely crystalline hafnia", "design": {"dopant": "Al", "codopant": "Ho", "share": 25}, "added_cations_1e14_per_cm2": {"Al": 5.44, "Ho": 1.81}, "method": "Learned potentials made this structure. NEP89 quenched the two films, and PET-MAD relaxed them, and then, with every mass set to 25 u, melted the middle of the stack at 5000 K, held it at 3200 K for 4.5 ps, cooled it to 1400 K in 9 ps and then to 100 K, and relaxed it. r²SCAN in our DFT code at 500 eV (PAW, Γ point, dipole correction) then relaxed it for up to 12 steps, towards 0.12 eV/Å. Atoms tagged 0 stayed where the potentials put them, and those tagged 2 moved as one body. The undoped stacks' and crystalline oxides' values were calculated beforehand in our DFT code, with the same PAW files. A threshold shift is the vacuum step of a blank, which is the same stack with a layer of HfO₂, less this stack's. The learned potential is poor for open 4f shells, so it melted Y in place of Ho, and only the DFT relaxation tells the two apart. There Ho is trivalent, with its 4f electrons held in the core, so their levels are left out of the gap.", "check_against_measurements": "This method missed its check: for six elements, differences between mean shifts were 0.32 V off, where 0.25 was allowed and predicting no change gives 0.44. That supports a large change's direction, and not its size. The other quantities are unchecked. Measured with Al alone, in other stacks: +40 mV for each 10¹⁴/cm² (Suarez-Segovia et al., IEEE Electron Device Letters), and +0.12 V for 0.56 nm of its oxide (Zheng et al., IEEE Transactions on Electron Devices, 2022). No measured shift was compared for Ho.", "limits": "There is no silicon channel, gate metal or fixed charge, and the layer was put at the interface by hand. The potentials have no explicit long-range electrostatics. PET-MAD's energies favour large dipoles more than r²SCAN's do, so it probably exaggerates differences between layers. The slab's free faces can set its gap. The melt's height is fixed by an assumed volume for each oxide, which the added thickness mostly repeats.", "note": "This is one small glass. Its step scatters from glass to glass by 0.6 to 1.2 V, depending on the layer, so only the mean of many is a prediction. A state's shares are as our DFT code divides it among the atoms, and another division would give other shares.", "caution": "Some of these results are doubtful; see the notes after them.", "zero_of_the_shifts": "The blank only adds HfO₂ to HfO₂, which should shift nothing, yet its vacuum step lies 0.26 ± 0.05 V from that of the stack with no layer, for an unknown cause. So the zero of these shifts is unsure by about that much, and those from the blank were mostly more negative than the measured ones.", "threshold_shift_of_all_cells_V": {"mean": 0.084, "standard_error": 0.072, "cells": 127, "mean_from_the_stack_with_no_layer": 0.348}, "left_out_of_the_mean_because": "the gap was under 0.2 eV", "r2SCAN": {"vacuum_step_hafnia_less_silica_eV": -2.618, "slab_gap_eV": 0.069, "highest_filled_state_shares": {"Si": 0.06, "O": 0.94, "Hf": 0.0, "Al": 0.0, "Ho": 0.0}, "lowest_empty_state_shares": {"Si": 0.45, "O": 0.53, "Hf": 0.0, "Al": 0.01, "Ho": 0.0}, "threshold_shift_V": 1.222, "largest_force_left_eV_per_angstrom": 0.104, "dopants": {"Al": {"effective_coordination_number": 3.94, "oxygen_bond_angstrom": 1.76, "share_of_its_oxygens_on_Si": 0.55, "share_of_its_oxygens_on_Hf": 0.4}, "Ho": {"effective_coordination_number": 4.33, "oxygen_bond_angstrom": 2.194, "share_of_its_oxygens_on_Si": 0.22, "share_of_its_oxygens_on_Hf": 0.67}}, "Si_O_Si_bridges": 41, "oxygens_on_one_Si": 13, "O_O_bonds": 0}, "structure_from_the_learned_potentials": {"cell_angstrom": [10.5, 10.5, 29.0], "elements": "Si O O Si O O O O O O O O O O Si O O O O Si O Si O Si O O O Si O O Si O Si Si O O O O O Si O O Si Si Si Si Si O O O O O O Si Si O O O Si Si Si Si O O O O O O Si Si O O O O Hf O O Hf Hf O O Hf O O O O O Hf Hf O O Hf Hf O O Hf O O O O O Hf O O O Hf Hf Hf O O Hf O O O Hf O O O O O O O O Hf O Hf Hf Hf Hf O O O O O O O O Hf Hf Hf Hf O O O Al O Al Al O O O O O O Al O O O Ho Al O Ho O Al", "tags": "10011111001101001000000010101101100110010001010000011001001111001111100122122122222111111222112121112121222112121222112211221121211122121222111111111111111111111111", "positions_angstrom": [[9.617, 6.683, 13.945], [6.033, 1.217, 6.478], [3.886, 8.082, 8.794], [5.627, 3.231, 15.029], [9.328, 0.107, 13.134], [0.37, 6.034, 14.737], [10.498, 0.663, 9.38], [9.63, 4.364, 12.062], [4.447, 2.524, 8.205], [1.002, 2.716, 5.442], [2.886, 3.174, 12.945], [8.244, 2.042, 11.72], [8.086, 0.843, 8.164], [1.772, 7.371, 10.01], [3.244, 1.565, 8.734], [6.092, 9.52, 8.01], [2.735, 4.533, 10.091], [9.304, 9.105, 8.213], [6.905, 5.936, 6.207], [1.547, 9.244, 6.045], [5.449, 5.414, 8.457], [9.769, 4.477, 8.674], [0.288, 3.91, 7.574], [2.596, 6.413, 6.168], [9.226, 8.172, 14.53], [10.462, 9.365, 5.766], [8.49, 10.174, 10.611], [6.982, 0.121, 7.18], [8.266, 5.767, 14.057], [5.931, 4.531, 14.132], [2.14, 1.703, 6.056], [2.571, 0.982, 14.355], [6.929, 5.371, 13.167], [4.805, 9.402, 8.981], [7.857, 9.764, 6.112], [8.89, 3.472, 9.656], [7.191, 4.458, 11.807], [8.753, 5.523, 7.984], [1.642, 5.239, 5.57], [3.592, 1.744, 13.395], [5.622, 3.816, 6.306], [9.032, 7.354, 6.149], [8.516, 5.862, 6.42], [8.2, 0.454, 12.041], [4.952, 2.414, 6.654], [0.915, 1.612, 10.186], [9.152, 8.893, 6.578], [4.192, 6.049, 6.149], [2.104, 0.169, 5.504], [2.278, 7.878, 5.463], [9.487, 4.816, 5.559], [2.51, 1.616, 10.17], [4.661, 8.954, 13.016], [5.515, 5.344, 6.821], [2.284, 7.912, 8.546], [5.277, 9.611, 10.511], [2.138, 6.531, 7.723], [2.01, 1.713, 7.692], [9.016, 10.416, 9.121], [2.614, 6.068, 10.628], [10.406, 5.637, 11.463], [8.44, 3.567, 11.268], [3.814, 0.082, 8.572], [1.738, 9.137, 7.649], [10.45, 5.448, 9.851], [6.706, 0.047, 12.514], [9.908, 6.914, 12.313], [0.725, 9.978, 15.701], [5.189, 10.116, 12.059], [0.465, 4.179, 5.984], [3.65, 2.209, 5.707], [6.194, 10.324, 16.328], [7.28, 10.108, 23.492], [2.033, 3.097, 23.51], [10.178, 6.55, 18.226], [2.033, 10.101, 23.497], [4.476, 6.594, 23.558], [2.199, 8.524, 19.482], [5.905, 3.097, 22.018], [9.72, 3.101, 23.556], [7.28, 3.104, 23.486], [0.66, 10.102, 22.026], [9.722, 6.604, 23.549], [3.925, 5.194, 18.828], [1.159, 6.559, 19.805], [8.643, 10.148, 19.115], [3.244, 2.878, 19.176], [4.913, 3.374, 18.154], [7.542, 4.934, 19.447], [2.032, 6.604, 23.508], [4.476, 3.092, 23.553], [0.662, 3.103, 22.035], [2.145, 4.665, 19.436], [8.957, 4.9, 17.897], [10.045, 4.852, 21.74], [4.724, 10.02, 17.868], [2.069, 8.349, 21.546], [0.866, 8.327, 17.938], [6.206, 10.068, 19.869], [0.446, 1.342, 17.885], [7.317, 8.351, 21.541], [5.051, 6.595, 17.833], [10.043, 8.353, 21.734], [6.229, 6.612, 19.837], [2.072, 4.854, 21.553], [8.575, 8.352, 23.123], [3.324, 1.344, 23.131], [7.29, 1.368, 19.431], [6.976, 2.596, 15.596], [7.318, 4.859, 21.537], [2.08, 1.226, 19.222], [4.476, 10.094, 23.556], [3.444, 6.767, 13.999], [9.722, 10.102, 23.549], [8.572, 1.352, 23.12], [7.316, 1.352, 21.534], [6.146, 3.224, 19.878], [8.849, 6.681, 19.716], [10.044, 1.355, 21.736], [4.789, 1.345, 21.734], [0.829, 10.083, 19.81], [6.285, 8.345, 17.922], [4.794, 4.848, 21.743], [3.324, 8.344, 23.132], [6.281, 4.898, 17.845], [7.568, 8.39, 19.434], [8.572, 4.852, 23.123], [10.115, 9.949, 17.689], [5.906, 10.098, 22.023], [0.823, 3.053, 19.869], [2.977, 0.725, 17.345], [5.569, 7.152, 15.871], [2.068, 1.356, 21.546], [4.792, 8.346, 21.74], [0.935, 4.743, 17.82], [7.282, 6.603, 23.502], [8.644, 3.113, 19.811], [0.663, 6.602, 22.031], [5.911, 6.598, 22.028], [3.328, 4.845, 23.136], [9.893, 3.105, 18.306], [8.884, 8.048, 17.514], [3.396, 10.249, 19.592], [4.969, 2.08, 14.13], [4.585, 7.241, 12.703], [1.513, 5.468, 11.914], [9.821, 9.864, 14.624], [7.41, 1.105, 16.327], [3.229, 6.408, 16.569], [3.921, 6.607, 11.277], [6.231, 6.749, 12.818], [0.64, 2.688, 11.253], [8.75, 10.403, 15.966], [3.879, 8.099, 18.553], [2.431, 0.019, 15.781], [8.317, 1.836, 17.693], [4.116, 0.852, 12.124], [5.628, 1.445, 18.167], [2.354, 5.219, 15.066], [3.923, 7.623, 15.457], [4.474, 3.629, 16.155], [7.293, 8.447, 15.9], [3.639, 9.24, 16.024], [2.097, 3.726, 11.516]]}, "structure_after_r2SCAN": {"cell_angstrom": [10.5, 10.5, 29.0], "elements": "Si O O Si O O O O O O O O O O Si O O O O Si O Si O Si O O O Si O O Si O Si Si O O O O O Si O O Si Si Si Si Si O O O O O O Si Si O O O Si Si Si Si O O O O O O Si Si O O O O Hf O O Hf Hf O O Hf O O O O O Hf Hf O O Hf Hf O O Hf O O O O O Hf O O O Hf Hf Hf O O Hf O O O Hf O O O O O O O O Hf O Hf Hf Hf Hf O O O O O O O O Hf Hf Hf Hf O O O Al O Al Al O O O O O O Al O O O Ho Al O Ho O Al", "tags": "10011111001101001000000010101101100110010001010000011001001111001111100122122122222111111222112121112121222112121222112211221121211122121222111111111111111111111111", "positions_angstrom": [[9.563, 6.663, 13.87], [6.033, 1.217, 6.478], [3.886, 8.082, 8.794], [5.553, 3.254, 14.888], [9.335, 0.072, 13.024], [0.322, 6.02, 14.654], [10.476, 0.626, 9.417], [9.635, 4.351, 12.049], [4.447, 2.524, 8.205], [1.002, 2.716, 5.442], [2.904, 3.184, 12.879], [8.242, 2.033, 11.692], [8.086, 0.843, 8.164], [1.79, 7.347, 10.012], [3.244, 1.565, 8.734], [6.092, 9.52, 8.01], [2.68, 4.481, 9.993], [9.304, 9.105, 8.213], [6.905, 5.936, 6.207], [1.547, 9.244, 6.045], [5.449, 5.414, 8.457], [9.769, 4.477, 8.674], [0.288, 3.91, 7.574], [2.596, 6.413, 6.168], [9.14, 8.14, 14.46], [10.462, 9.365, 5.766], [8.408, 10.146, 10.571], [6.982, 0.121, 7.18], [8.232, 5.722, 13.987], [5.839, 4.547, 13.975], [2.14, 1.703, 6.056], [2.497, 0.972, 14.217], [6.909, 5.37, 13.062], [4.805, 9.402, 8.981], [7.857, 9.764, 6.112], [8.926, 3.441, 9.642], [7.197, 4.445, 11.731], [8.753, 5.523, 7.984], [1.642, 5.239, 5.57], [3.562, 1.725, 13.304], [5.622, 3.816, 6.306], [9.032, 7.354, 6.149], [8.516, 5.862, 6.42], [8.174, 0.445, 11.983], [4.952, 2.414, 6.654], [0.89, 1.627, 10.154], [9.152, 8.893, 6.578], [4.192, 6.049, 6.149], [2.104, 0.169, 5.504], [2.278, 7.878, 5.463], [9.487, 4.816, 5.559], [2.493, 1.667, 10.16], [4.676, 8.929, 12.986], [5.515, 5.344, 6.821], [2.284, 7.912, 8.546], [5.298, 9.579, 10.507], [2.138, 6.531, 7.723], [2.01, 1.713, 7.692], [8.998, 10.402, 9.11], [2.655, 6.015, 10.523], [10.437, 5.61, 11.444], [8.457, 3.554, 11.234], [3.814, 0.082, 8.572], [1.738, 9.137, 7.649], [10.461, 5.44, 9.841], [6.69, 0.064, 12.517], [9.919, 6.9, 12.26], [0.625, 9.97, 15.593], [5.19, 10.108, 12.033], [0.465, 4.179, 5.984], [3.65, 2.209, 5.707], [6.099, 10.347, 16.207], [7.085, 10.115, 23.302], [1.837, 3.104, 23.32], [9.997, 6.548, 18.049], [1.837, 10.109, 23.308], [4.28, 6.601, 23.369], [2.026, 8.522, 19.296], [5.709, 3.104, 21.828], [9.524, 3.108, 23.366], [7.084, 3.111, 23.296], [0.464, 10.109, 21.836], [9.526, 6.611, 23.36], [3.716, 5.206, 18.601], [0.968, 6.567, 19.633], [8.449, 10.152, 18.966], [3.053, 2.892, 19.0], [4.721, 3.386, 17.983], [7.348, 4.948, 19.258], [1.836, 6.611, 23.318], [4.28, 3.099, 23.364], [0.466, 3.11, 21.845], [1.957, 4.67, 19.255], [8.759, 4.905, 17.724], [9.849, 4.859, 21.55], [4.578, 10.021, 17.717], [1.873, 8.357, 21.356], [0.693, 8.32, 17.768], [6.002, 10.056, 19.67], [0.275, 1.36, 17.712], [7.121, 8.358, 21.351], [4.851, 6.597, 17.583], [9.848, 8.36, 21.544], [6.038, 6.62, 19.664], [1.876, 4.861, 21.363], [8.379, 8.359, 22.933], [3.129, 1.352, 22.941], [7.104, 1.367, 19.241], [6.912, 2.651, 15.467], [7.123, 4.867, 21.347], [1.907, 1.236, 19.039], [4.28, 10.101, 23.366], [3.387, 6.792, 13.751], [9.526, 10.109, 23.359], [8.376, 1.359, 22.93], [7.12, 1.36, 21.344], [5.954, 3.25, 19.692], [8.666, 6.68, 19.542], [9.848, 1.362, 21.546], [4.593, 1.352, 21.545], [0.642, 10.088, 19.616], [6.106, 8.326, 17.724], [4.598, 4.855, 21.553], [3.128, 8.351, 22.942], [6.092, 4.917, 17.662], [7.379, 8.377, 19.241], [8.376, 4.859, 22.933], [9.955, 9.956, 17.56], [5.71, 10.105, 21.834], [0.637, 3.058, 19.7], [2.829, 0.734, 17.188], [5.46, 7.184, 15.647], [1.873, 1.364, 21.356], [4.596, 8.353, 21.551], [0.73, 4.748, 17.684], [7.086, 6.61, 23.312], [8.457, 3.123, 19.64], [0.467, 6.61, 21.841], [5.715, 6.605, 21.839], [3.132, 4.852, 22.946], [9.713, 3.119, 18.143], [8.699, 8.072, 17.372], [3.208, 10.246, 19.426], [4.939, 2.035, 14.048], [4.625, 7.234, 12.532], [1.548, 5.419, 11.889], [9.747, 9.825, 14.515], [7.312, 1.118, 16.133], [3.133, 6.418, 16.289], [3.993, 6.503, 11.146], [6.272, 6.776, 12.71], [0.625, 2.648, 11.281], [8.639, 10.412, 15.8], [3.704, 8.093, 18.377], [2.313, 0.012, 15.638], [8.155, 1.818, 17.541], [4.094, 0.82, 12.051], [5.431, 1.462, 18.022], [2.319, 5.237, 14.727], [3.833, 7.673, 15.196], [4.361, 3.643, 15.973], [7.158, 8.479, 15.741], [3.532, 9.25, 15.858], [2.104, 3.675, 11.428]]}, "notes_on_the_results": {"known_limit": "Where our DFT code holds a lanthanide's 4f shell in the core, it uses pslibrary's PAW files with an added f projector. That projector was set by agreement with VASP, so a repeat in VASP isn't wholly independent. "}, "run_times": ["melt and quench of 2 cells with the learned potential PET-MAD, 64 runs (164 atoms): 3,241 to 6,886 s each on 4 vCPUs (AMD EPYC, Intel Xeon).", "r²SCAN relaxation in our DFT code, 128 runs (164 atoms): 120 to 968 s each on 16 vCPUs (AMD EPYC, Intel Xeon).", "HSE06 single point in our DFT code, 4 runs (164 atoms): 566 to 756 s each on 16 vCPUs (AMD EPYC, Intel Xeon)."]}